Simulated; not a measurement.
{"formula": "Fe4GaGe3", "space_group": "R3", "property": "magnetic ground state among collinear orders", "method": {"name": "r²SCAN", "program": "dft", "known_error": "On metals of V to Ni other than oxides and halides in our tests, it told rightly whether a magnet has a net moment or is an antiferromagnet in 82 of 96, made strong magnets' net moments 14% too large on average, and gave moments to 13 of 22 that have no magnetic order. Its competing phases and elements may have used one too. Put on one zero, their energies agreed within 0.13 meV per atom in nine of ten, but about one magnetic run in fifty ended in another state."}, "notes": ["The moments are spins alone, and a site's is that within a sphere whose radius is about 0.4 of its atom's shortest bond.", "A label such as Fe1 counts that element's sites, in the structure's order.", "Moments that are too large can reverse the polarisation's sign, as they do in iron.", "r²SCAN puts the magnetic metals Cr, Fe and Co too low in energy beside many of their compounds, so one that has been made can seem unstable, most of all where that element is among its competing phases.", "In our tests r²SCAN made most magnetic metals' net moments too large, a few by over half. A weak moment can be several times too large, and even a large one may not be real."], "caution": "Some of these results are doubtful; see the notes after them.", "structure": {"cell": {"a": 6.576, "c": 8.342}, "sites": [["Fe", "3a", 0, 0, 0], ["Fe", "9b", 0.0066, 0.2417, 0.4684], ["Ga", "3a", 0, 0, 0.706], ["Ge", "9b", 0.1006, 0.7128, 0.901]], "relaxed_in": "r²SCAN", "starting_structure": "a guess, made by putting other elements into another crystal's structure, and relaxing or resizing it with learned potentials"}, "values": {"magnetic_order": "ferromagnetic", "kind_of_order_is_decided_in_this_method": true, "net_moment_μB_per_formula_unit": 7.7, "magnetisation_T": 0.86, "site_moments_μB": {"Fe1": 2.09, "Fe2": 2.2, "Ga": -0.09, "Ge": -0.1}, "spin_polarisation_at_fermi_level_percent": -40, "list_of_orders": [{"order": "parallel spins", "energy_meV_per_magnetic_atom": 0}, {"order": "spins opposed in 2/3 of the Fe2–Fe2 pairs at 2.72 Å, 1/3 of the Fe1–Fe2 pairs at 2.82 Å and none of the Fe2–Fe2 pairs at 2.98 Å", "energy_meV_per_magnetic_atom": 42}, {"order": "spins opposed in none of the Fe2–Fe2 pairs at 2.72 Å, none of the Fe1–Fe2 pairs at 2.82 Å and all of the Fe2–Fe2 pairs at 2.98 Å", "energy_meV_per_magnetic_atom": 52}]}, "ground_state": {"method": "r²SCAN", "program": "dft", "energy_above_hull_meV_per_atom": 143}, "notes_on_the_results": {"notes": ["By their coarse meshes of k-points, the list's energies can be several meV off.", "The polarisation is averaged over about 0.1 eV, and is negative since it favours the minority spin.", "This is the lowest state found from 16 collinear starts. The list's distances and energies, per Fe, are from rougher runs with fewer k-points, on the structure relaxed from parallel spins. With the two compared states relaxed and with the full k-points, the best other state lies 19.2 meV per Fe higher. The list leaves out further states, from +53 up."]}}